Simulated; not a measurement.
{"formula": "Pd8Cu2Ge", "space_group": "C2/m", "property": "optical response and colour of a metal", "method": {"name": "r²SCAN", "program": "dft", "known_error": "In our tests on 21 metals, its reflectance near 633 nm missed the measured one by 4 percentage points in the median, but by 19 to 28 in copper, TiN and AuAl₂, and in an earlier test by 38 in VN."}, "notes": ["The spectrum is that of independent particles, without local fields or spin–orbit coupling. The free electrons' damping isn't calculated, but taken as 0.1 eV. The transitions between bands are smeared by 0.1 eV, and their lifetimes, which would smooth peaks and dips, are left out.", "A reflectance is a flat surface's at normal incidence, and the colour is that of its mirror reflection in daylight. They and ε are means over polarisations. The film is free-standing and has that mean ε, and the sunlight is AM1.5G. The sphere is far smaller than the wavelength, and a value for a range is a mean over photon energy.", "The lowest plasmon is taken as the first energy at which ε₁ rises through zero with an ε₂ under 2, or under 5 if that zero is sharp."], "structure": {"cell": {"a": 13.734, "b": 4.031, "c": 5.841, "beta": 103.02}, "sites": [["Pd", "4i", 0.095, 0, 0.4505], ["Pd", "4i", 0.1747, 0, 0.9191], ["Pd", "4i", 0.349, 0, 0.7941], ["Pd", "4i", 0.4594, 0, 0.256], ["Cu", "4i", 0.2774, 0, 0.3548], ["Ge", "2a", 0, 0, 0]], "relaxed_in": "r²SCAN", "starting_structure": "a calculated one from the Alexandria database"}, "values": {"unscreened_plasma_energy_of_free_electrons_eV": 3.6, "least_unscreened_plasma_energy_over_polarisations_eV": 3.05, "polarisation_of_plasmon_and_onset": "in the direction in which the crystal conducts best", "lowest_plasmon_eV": null, "interband_onset_eV": null, "reflectance_percent": {"450 nm": 57, "550 nm": 62, "633 nm": 65, "650 nm": 66}, "permittivity_at_633_nm": {"ε1": -10, "ε2": 20}, "interband_ε2": {"0.5 eV": 94, "0.75 eV": 67, "1 eV": 53, "1.25 eV": 41, "1.5 eV": 30, "2 eV": 20, "3 eV": 11, "5 eV": 5.6}, "plasmonic_quality_−ε1/ε2_at_633_nm": 0.51, "colour_CIELAB": {"L*": 83, "a*": 0, "b*": 5, "C*": 5}, "sunlight_absorbed_by_an_opaque_piece_percent": 33, "daylight_through_a_10_nm_film_percent": 24, "width_of_hyperbolic_range_eV": 0.0, "absorption_of_a_small_sphere_in_water_um2_per_um3": {"400 to 700 nm": 18, "700 to 1350 nm": 3.8}, "mean_interband_ε2_from_800_to_2500_nm": 54}, "ground_state": {"method": "r²SCAN", "program": "dft", "energy_above_hull_meV_per_atom": 37, "magnetic_order": "none"}, "notes_on_the_results": {"notes": ["The free electrons' plasma energy is 3.60 eV (4.2 at 36° from a, 3.4 at 23° from c and 3.1 along b). The plasmon is given for light polarised in the direction in which the crystal conducts best. That polarisation's ε₁ first rises through zero at 7.55 eV, but with an ε₂ of 2.8 that is too damped to count as a plasmon. With such a loss a zero counts only if its width is under a fifth of its energy, and this one's width is 4.84 eV. That polarisation has no plasmon up to 24 eV.", "For light polarised in the direction in which the crystal conducts best, the ε₂ of the transitions between bands is already over 1 at 0.3 eV, the lowest energy that is looked at, so no onset is given.", "At 633 nm, depending on the polarisation, the reflectance runs from 63 to 67%, a contrast of 4 points.", "The absorption of a small sphere of it in water has no strong, clear peak between 0.5 and 5 eV, but rises to 82 μm² per μm³ by 5 eV. The sphere's plasmon needs ε₁ near −3.5 and a small ε₂.", "From 7.50 eV to 7.60 eV, ε₁ is negative for one polarisation and positive for another. But to count as hyperbolic it has to be larger in size than ε₂ in both, and no such range is 0.05 eV wide. Within that stretch it comes nearest at 7.54 eV, where ε is −0.03 + 2.8i along b and 0.04 + 3.0i nearly perpendicular to the ab plane."]}, "run_times": {"this_property": ["r²SCAN single point with independent-particle optics (11 atoms, 392 k-points, 196-point k-mesh for the optics, 188 bands, k·p interpolation between the k-points): 68 s on 16 vCPUs (AMD EPYC)."]}}